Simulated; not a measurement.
{"formula": "Na4PaU3N8", "space_group": "R-3m", "property": "magnetic ground state among collinear orders", "method": {"name": "r²SCAN", "program": "dft", "known_error": "On compounds of Ce, Yb and the actinides in our tests, it told rightly whether a magnet has a net moment or is an antiferromagnet in 29 of 41, and gave moments to 30 of 43 that have no magnetic order. Its competing phases and elements may have used any of our builds. Put on one zero, their energies agreed within 0.13 meV per atom in nine of ten, but about one magnetic run in fifty ended in another state."}, "notes": ["The moments are spins alone, and a site's is that within a sphere whose radius is about 0.4 of its atom's shortest bond.", "A label such as N2 counts that element's sites, in the structure's order.", "The values with spin–orbit coupling rest on a further run, with no atom moved and the spins started along c. All the others leave it out. A small change in an actinide's spin doesn't show that the coupling matters little.", "Few compounds of Pa have been made, so a missing competing phase is likelier than usual.", "A partly filled 5f shell has several states in r²SCAN, and a calculation can end in one that is up to 0.1 eV per atom above the lowest, with another gap and another ranking of the magnetic orders. In our tests against measurement, r²SCAN bound U₂N₃ too strongly, by 0.12 to 0.15 eV per atom, though it had UN's formation energy right.", "The moments on uranium are the spins alone, without the orbital moment, which opposes the spin and is usually as large or larger. The real moments on uranium, and their order, may be quite different, or they may vanish.", "r²SCAN puts the filled 5f levels of uranium too high and the empty ones too low, so the real gap may be much wider than r²SCAN's.", "With spin–orbit coupling a gap in r²SCAN is usually too narrow, so it needn't be nearer the real one than the gap without."], "caution": "Some of these results are doubtful; see the notes after them.", "structure": {"cell": {"a": 7.066, "c": 16.875}, "sites": [["Na", "3a", 0, 0, 0], ["Na", "9e", 0.5, 0, 0], ["Pa", "3b", 0, 0, 0.5], ["U", "9d", 0.5, 0, 0.5], ["N", "6c", 0, 0, 0.2279], ["N", "18h", 0.165, 0.835, 0.1057]], "relaxed_in": "r²SCAN", "starting_structure": "a calculated one from the Alexandria database"}, "values": {"magnetic_order": "ferrimagnetic", "kind_of_order_is_decided_in_this_method": false, "net_moment_μB_per_formula_unit": 1.0, "magnetisation_T": 0.048, "site_moments_μB": {"U": [0.93, -0.93], "N2": [0.0, -0.05]}, "with_spin_orbit": {"sizes_of_spin_moments_μB": {"U": 0.83}, "net_spin_moment_μB_per_formula_unit": 0.91}, "without_it_on_the_same_k_points": {"sizes_of_spin_moments_μB": {"U": 0.93}, "net_spin_moment_μB_per_formula_unit": 1.0}, "list_of_orders": [{"order": "spins opposed in 2/3 of the U–U pairs at 3.53 Å, 2/3 at 5.98 Å and 1/3 at 6.12 Å", "energy_meV_per_magnetic_atom": -7.1}, {"order": "the ground state's order (spins opposed in 2/3 of the U–U pairs at 3.53 Å, 2/3 at 5.98 Å and 2/3 at 6.12 Å)", "energy_meV_per_magnetic_atom": -7.0}, {"order": "spins opposed in 2/3 of the U–U pairs at 3.53 Å, 1/3 at 5.98 Å and 1/3 at 6.12 Å", "energy_meV_per_magnetic_atom": -6.7}, {"order": "spins opposed in 2/3 of the U–U pairs at 3.53 Å, 1/3 at 5.98 Å and 2/3 at 6.12 Å", "energy_meV_per_magnetic_atom": -6.5}, {"order": "parallel spins", "energy_meV_per_magnetic_atom": 0}]}, "ground_state": {"method": "r²SCAN", "program": "dft", "energy_above_hull_meV_per_atom": 0}, "notes_on_the_results": {"notes": ["By their coarse meshes of k-points, the list's energies can be several meV off.", "The magnetic order is undecided, since the lowest states are too close to rank with confidence. One of them has opposed spins and no net moment, and the values are for another. Spins are opposed in 2/3 of the U–U pairs at 3.53 Å.", "No state is clearly lower than this one, of those found from eight collinear starts. The list's distances and energies, per U, are from rougher runs with fewer k-points, on the structure relaxed from parallel spins. With the full k-points, and relaxed only where that promised a gain, this state lies 7.0 meV per U below parallel spins. Relaxing this order promised next to no gain, so its structure is the one to which the parallel start relaxed. The gap depends on the order: in r²SCAN and on the same k-points, another state, with opposed spins and no net moment, has a gap that is 0.13 eV wider. The list leaves out further states, from −3.3 up."]}}